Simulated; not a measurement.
{"formula": "Rb2CuCl4·2H2O", "space_group": "P4_2/mnm", "property": "band gap and magnetic moments under pressure", "method": {"name": "r²SCAN, from cells of slightly less and more volume with the shape and atoms relaxed, at 0 K", "program": "dft", "known_error": "In our tests of r²SCAN on nine mostly stiff crystals without moments, the gap's dE/d ln V was on average 1.0 eV from the measured one and its dE/dP 7 meV per GPa, though a soft crystal's error per GPa can be many times that, and those tests say nothing of a magnet's slopes."}, "notes": ["The remaining notes are on the crystal's structure and ground state.", "r²SCAN can choose the wrong magnetic order, or give one to a crystal that really has none."], "caution": "Some of these results are doubtful; see the notes after them.", "structure": {"cell": {"a": 7.62, "c": 8.024}, "sites": [["Rb", "4d", 0, 0.5, 0.25], ["Cu", "2a", 0, 0, 0], ["O", "4e", 0, 0, 0.2437], ["H", "8j", 0.0737, 0.0737, 0.3158], ["Cl", "4f", 0.2098, 0.2098, 0], ["Cl", "4g", 0.2843, 0.7157, 0]], "relaxed_in": "r²SCAN", "starting_structure": "a measured one from the Crystallography Open Database"}, "values": {"gap_slope_with_pressure_meV_per_GPa": -18.9, "gap_slope_with_log_volume_eV": 0.37, "least_direct_gap_slope_with_log_volume_eV": 1.83, "log_moment_slope_with_log_volume": 0.03, "hydrostatic_bulk_modulus_GPa": 19.5}, "ground_state": {"method": "r²SCAN", "program": "dft", "energy_above_hull_meV_per_atom": 4, "band_gap_eV": 1.53, "magnetic_order": "ferromagnetic"}, "notes_on_the_results": {"notes": ["With 2% less and more volume (steps of 0.02 in ln V), and the shape and atoms relaxed, in the same magnetic order, the pressure changes by +0.41 and −0.37 GPa, which is a bulk modulus of 19.5 GPa. Each 1% of volume changes a by 0.40% and c by 0.19%.", "The r²SCAN gap changes by −8 meV when squeezed and by +7 meV when stretched, so dE/d ln V is 0.37 eV and dE/dP is −18.9 meV per GPa.", "The least direct gap changes by −39 meV when squeezed and by +34 meV when stretched, so its dE/d ln V is 1.83 eV and its dE/dP is −93.7 meV per GPa.", "The integral of the spin density's size, which is 0.09 μB per atom, changes by −0.07% when squeezed and by +0.06% when stretched, so d ln m/d ln V is 0.03. The net moment doesn't change.", "Its elastic constants didn't settle whether the structure is mechanically stable, and these results are for it with its symmetry kept.", "A slope of under 1 eV in the volume is within the method's error, so even its sign is unsure.", "The remaining notes are on the crystal's structure and ground state.", "Without a U, the gap in r²SCAN of a compound with moments on an open d shell can be several times too narrow."]}, "run_times": {"this_property": ["r²SCAN relaxation in a fixed cell, 5 runs (26 atoms, 5×5×5 k-mesh, spin-polarised): from 16 s (1 step) to 37 s (5 steps) on 16 vCPUs (AMD EPYC), summing to 2.3 min.", "r²SCAN single point with band energies, 3 runs (26 atoms, 5×5×5 k-mesh, spin-polarised): from 19 s (bands at 22 k-points) to 23 s (bands at 26 k-points) on 16 vCPUs (AMD EPYC), summing to 65 s.", "Together these used 54 vCPU-minutes."]}}